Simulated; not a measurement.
{"formula": "RbTl2TaF8", "space_group": "P2/m", "property": "relaxed structure and formation energy", "method": {"name": "r²SCAN", "program": "our DFT code", "known_error": "On oxides and halides in our tests, it missed measured formation enthalpies by 0.07 eV per atom and volumes by 1% on average. Its competing phases and elements may have used any of our builds. Put on one zero, their energies agreed within 0.13 meV per atom in nine of ten, but about one magnetic run in fifty ended in another state."}, "notes": ["The values with spin–orbit coupling rest on a further run, with no atom moved. All the others leave it out. In our tests on six compounds, our DFT code and VASP differed by 0.01 eV per atom on average in the coupling's effect on the formation energy.", "The hull is built from a list of measured and predicted phases of these elements, in the same method. Most of those were relaxed by a learned potential and then loosely by DFT, which in a few left the potential's cell as it was.", "In our tests the cohesive energies of 22 transition metals missed by 0.4 eV per atom on average, and a compound carries its elements' errors in proportion.", "Without spin–orbit coupling, which lowers free atoms of Tl, Pb, Bi and Po, the cohesive energy is too high.", "A label such as F1 counts that element's sites, in the structure's order.", "The formation energy is relative to bcc Rb, hcp Tl, bcc Ta and F₂ molecules.", "Our list of phases has no other structure of this formula, so none was compared.", "The gap of a halide in r²SCAN is typically 25 to 35% too narrow, by our tests."], "values": {"formation_energy_eV_per_atom": -2.912, "energy_above_hull_meV_per_atom": 87, "cohesive_energy_eV_per_atom": 4.57, "band_gap_eV": 3.49, "gap_is_direct": false, "least_direct_gap_eV": 3.54, "density_g_per_cm3": 5.35, "volume_Å3_per_atom": 21.41, "magnetic_order": "none", "formation_energy_with_spin_orbit_eV_per_atom": -2.882, "band_gap_with_spin_orbit_eV": 3.4, "least_direct_gap_with_spin_orbit_eV": 3.45, "dimensions_of_bonding": 3, "is_polar": false, "nearest_neighbours_Å": {"Ta–F": 1.9, "Tl–F": 2.44, "Rb–F": 2.8}, "neighbours": {"Rb": "8 F (2 at 2.80, 4 at 3.00 and 2 at 3.18 Å)", "Tl": "2 F at 2.44 Å (76° apart) [2 more F at 3.04 Å]", "Ta": "6 F (2 at 1.90 and 4 at 1.91 Å) [TaF₆ octahedron]", "F1": "2 Tl at 2.44 Å (104° apart) and 2 Rb at 2.80 and 3.18 Å", "F2": "1 Ta at 1.90 Å", "F3": "1 Ta at 1.91 Å and 1 Rb at 3.00 Å"}, "shortest_distances_of_other_pairs_Å": {"Tl–Tl": 3.83}, "lowest_mixture_of_other_formulas": [{"formula": "Tl3TaF8", "space_group": "P6_3mc", "share_of_atoms": 0.5, "formation_energy_eV_per_atom": -2.798, "structure_is_by_analogy": true}, {"formula": "Rb2TaF7", "space_group": "Pmmn", "share_of_atoms": 0.417, "formation_energy_eV_per_atom": -3.463, "structure_is_from": "the Materials Project"}, {"formula": "TlF", "space_group": "Pbcm", "share_of_atoms": 0.083, "formation_energy_eV_per_atom": -1.882, "structure_is_from": "the Materials Project"}], "energy_above_that_mixture_meV_per_atom": 87}, "structure": {"cell": {"a": 4.775, "b": 8.154, "c": 6.621, "beta": 94.86}, "sites": [["Rb", "1a", 0, 0, 0], ["Tl", "2l", 0.5, 0.235, 0.5], ["Ta", "1b", 0, 0.5, 0], ["F", "2m", 0.4831, 0, 0.2719], ["F", "2n", 0.3488, 0.5, 0.1598], ["F", "4o", 0.1203, 0.3303, 0.8272]], "relaxed_in": "r²SCAN", "before_relaxation": {"source": "a calculated one from the Alexandria database", "space_group": "P2/m", "cell": {"a": 4.952, "b": 8.326, "c": 6.696, "beta": 94.96}, "sites": [["Rb", "1a", 0, 0, 0], ["Tl", "2l", 0.5, 0.2329, 0.5], ["Ta", "1b", 0, 0.5, 0], ["F", "2m", 0.4537, 0, 0.2724], ["F", "2n", 0.3396, 0.5, 0.161], ["F", "4o", 0.1201, 0.3323, 0.828]]}}, "notes_on_the_results": {"notes": ["DFT reaches this structure both by itself and after a learned potential has taken the relaxation's first steps. No distortion of lower symmetry was looked for, except any that an order of spins or orbitals brings, so the crystal may be unstable against one.", "No moments survive from a start with parallel spins.", "The band gap is indirect, from the zone-boundary point k = (0.5, 0, −0.5) to the zone-boundary point k = (0.5, 0, 0). The least direct gap lies at the zone-boundary point k = (0.5, 0, 0). Here k is in the reciprocal axes of the conventional cell."]}, "run_times": {"relaxation_and_ground_state": ["The learned potential PET-MAD, first guess at the structure, which DFT may not use (12 atoms): 18 s on 4 vCPUs (Intel Xeon).", "Our DFT code, r²SCAN single point, 4 runs (12 atoms): from 3 s (24 k-points) to 27 s (144 k-points) on 4 vCPUs, summing to 43 s.", "Our DFT code, r²SCAN relaxation (12 atoms, 45 k-points, 6 steps): 6 s on 16 vCPUs (Intel Xeon).", "Our DFT code, r²SCAN relaxation (12 atoms, 24 k-points, 8 steps): 15 s on 4 vCPUs (Intel Xeon).", "Our DFT code, r²SCAN single point with band energies (12 atoms, 45 k-points, bands at 100 k-points): 7 s on 16 vCPUs (Intel Xeon).", "Our DFT code, r²SCAN single point with band energies, 2 runs (12 atoms, 45 k-points): 4 s (bands at 10 k-points) and 24 s (bands at 60 k-points) on 4 vCPUs.", "Our DFT code, r²SCAN+SOC single point with band energies (12 atoms, 24 k-points, bands at 12 k-points): 8 s on 16 vCPUs (Intel Xeon).", "Together these used 13 vCPU-minutes."]}}